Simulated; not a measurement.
{"formula": "K4Au3I", "space_group": "R-3m", "property": "electric field gradients and quadrupole couplings", "method": {"name": "r²SCAN", "program": "dft", "known_error": "These runs use's own PAW data, which differ from the ground state's."}, "notes": ["The gradients are for atoms at rest. Vzz is the tensor's principal value of largest size. A coupling is the size of eQVzz/h, for the isotope's tabulated quadrupole moment Q (Stone, IAEA, INDC(NDS)-0833, 2021). A site's number counts its element's sites in the structure's order.", "Spin–orbit coupling is left out, which can move the gradients at and beside Au and I. In our tests it moved some heavy elements' by next to nothing, and Bi's in Bi₂Se₃ by over half.", "The remaining notes are on the crystal's structure and ground state.", "In an intermetallic compound, boride, carbide or silicide of a transition metal, the gap in r²SCAN can be too wide as well as too narrow."], "structure": {"cell": {"a": 5.634, "c": 28.769}, "sites": [["K", "6c", 0, 0, 0.1188], ["K", "6c", 0, 0, 0.3729], ["Au", "3a", 0, 0, 0], ["Au", "6c", 0, 0, 0.2577], ["I", "3b", 0, 0, 0.5]], "relaxed_in": "r²SCAN", "starting_structure": "a calculated one from the Alexandria database"}, "values": {"sites": {"K1": {"Vzz_1e21_V_per_m2": 0.31, "asymmetry": 0.0, "isotope": "39K", "quadrupole_coupling_size_MHz": 0.446, "highest_NQR_line_MHz": 0.223}, "K2": {"Vzz_1e21_V_per_m2": 0.182, "asymmetry": 0.0, "isotope": "39K", "quadrupole_coupling_size_MHz": 0.265, "highest_NQR_line_MHz": 0.133}, "Au1": {"Vzz_1e21_V_per_m2": 1.44, "asymmetry": 0.0, "Vzz_axis": "along c (towards a neighbouring K)", "isotope": "197Au", "quadrupole_coupling_size_MHz": 19.1, "highest_NQR_line_MHz": 9.53}, "Au2": {"Vzz_1e21_V_per_m2": -1.35, "asymmetry": 0.0, "Vzz_axis": "along c (towards a neighbouring K)", "isotope": "197Au", "quadrupole_coupling_size_MHz": 17.8, "highest_NQR_line_MHz": 8.9}, "I": {"Vzz_1e21_V_per_m2": -0.67, "asymmetry": 0.0, "isotope": "127I", "quadrupole_coupling_size_MHz": 11.1, "highest_NQR_line_MHz": 3.32}}}, "ground_state": {"method": "r²SCAN", "program": "dft", "energy_above_hull_meV_per_atom": 52, "magnetic_order": "none"}, "notes_on_the_results": {"notes": ["By Löwdin's projections in the DFT code, Au1's d orbitals hold 9.94 electrons, and dxy + dx²−y² − (dxz + dyz)/2 − dz² is 0.00, with z along the axis of Vzz; Au2's d orbitals hold 9.95 electrons, and dxy + dx²−y² − (dxz + dyz)/2 − dz² is 0.00, with z along the axis of Vzz. These counts move charge from anions to cations, so they compare only between sites with like neighbours, and to about 0.03 electron. A positive imbalance makes Vzz more positive, but uneven p orbitals, which aren't counted, often outweigh it.", "The gradient at Au1 and Au2 is less sure than the known error says. Those of linear gold(I) were 11 to 38% too small, and those of square-planar gold(III) up to 1.9 mm/s off, most of all where the measured one is near zero."]}, "run_times": {"this_property": ["r²SCAN single point with electric field gradients (8 atoms, 196 k-points): 17 s on 4 vCPUs (Intel Xeon).", "r²SCAN single point (8 atoms, 196 k-points): 26 s on 4 vCPUs (Intel Xeon).", "Together these used 2.9 vCPU-minutes."]}}